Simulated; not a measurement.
{"formula": "LaHfF7", "space_group": "P2_1", "property": "spin–orbit splittings at the band edges", "method": {"name": "r²SCAN with spin–orbit coupling", "program": "dft", "known_error": "In our tests on 11 semiconductors with no atom heavier than tellurium, r²SCAN's split-off energies were typically 5% under the measured ones (in Carrier and Wei, arXiv:cond-mat/0403409), while its gaps are usually too narrow, and its spin splittings have had only one test against measurement (Sakano et al., arXiv:1205.3005)."}, "notes": ["The bands, and so the gap, were made self-consistent with spin–orbit coupling, with no atom moved.", "Coordinates of k are in the reciprocal axes of the conventional cell.", "The remaining notes are on the crystal's structure and ground state.", "The gap of a halide in r²SCAN is typically 25 to 35% too narrow, by our tests."], "values": {"r²SCAN_gap_without_the_coupling_eV": 7.37, "r²SCAN_gap_with_the_coupling_eV": 7.28, "valence_top_at": "near k = (0.5, 0, −0.17)", "conduction_bottom_at": "near k = (0.08, 0, 0.17)", "valence_spin_splitting_meV": 2, "valence_spin_splitting_coefficient_α_eV_Å": "under 0.05", "conduction_spin_splitting_meV": 28, "conduction_spin_splitting_coefficient_α_eV_Å": 0.08}, "structure": {"cell": {"a": 6.344, "b": 5.887, "c": 8.525, "beta": 102.42}, "sites": [["La", "2a", 0.159, 0, 0.1879], ["Hf", "2a", 0.3097, 0.0101, 0.7233], ["F", "2a", 0.0704, 0.7851, 0.7126], ["F", "2a", 0.063, 0.6757, 0.0294], ["F", "2a", 0.1035, 0.2719, 0.7071], ["F", "2a", 0.2638, 0.0006, 0.4841], ["F", "2a", 0.3539, 0.0195, 0.9629], ["F", "2a", 0.4584, 0.7428, 0.2702], ["F", "2a", 0.459, 0.2719, 0.257]], "relaxed_in": "r²SCAN", "starting_structure": "a calculated one from the Materials Project"}, "ground_state": {"method": "r²SCAN", "program": "dft", "energy_above_hull_meV_per_atom": 27, "magnetic_order": "none"}, "notes_on_the_results": {"notes": ["Without the coupling, neither edge is a threefold level that lies clear of the other bands, so no split-off energy is given.", "Spins at the valence edge: the band's two branches lie 1.5 meV apart. The edge lies 0.126 Å⁻¹ from the zone-boundary point k = (0.5, 0, 0), where time reversal makes them meet, and under 1 meV higher than the band there. Near that point they have no splitting that is linear in k, or one with a coefficient under 0.05 eV Å. The fit gives about 0.018, which is too small to be resolved here.", "Spins at the conduction edge: the band's two branches lie 28 meV apart. The edge lies 0.166 Å⁻¹ from Γ, where time reversal makes them meet, and 5.3 meV lower than the band there. Near Γ they part by 2αk, with a linear coefficient α of 0.08 eV Å roughly along [3 0 2], under 0.05 along [0 1 0], and next to nothing at right angles to both. The spins mix Rashba's pattern with a radial one. Their component along any one axis makes up at most 68% of their squared length, with each direction of k weighted by its splitting squared. Rashba's pattern makes up 35% of the spins' squared length, with the same weights."]}, "run_times": {"this_property": ["r²SCAN+SOC single point with band energies (18 atoms, 36 k-points, with a search for the band edges over many further k-points): 80 s on 16 vCPUs (AMD EPYC)."]}}